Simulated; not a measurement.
{"formula": "Ce(AsO4)F", "space_group": "Pnma", "property": "Bader charges", "method": {"name": "r²SCAN, with Bader's analysis of the density", "program": "our DFT code", "known_error": "In our tests on over 100 crystals, our DFT code's and VASP's mean charges of an element differed by 0.01 e in the median, and by about 0.3 e at most, in perchlorates, where our DFT code's match a calculation with all the electrons."}, "notes": ["A Bader charge is not an oxidation state: in a salt it's usually smaller, and in an alloy it also counts how the atoms share the space.", "Our own script averages the atoms' charges, and gives any maximum of the density on a bond between two like atoms of a non-metal or metalloid to those atoms.", "The remaining notes are on the crystal's structure and ground state.", "The gap in r²SCAN is typically 20 to 30% too narrow, by our tests."], "structure": {"cell": {"a": 8.727, "b": 7.115, "c": 6.642}, "sites": [["Ce", "4c", 0.0462, 0.25, 0.1487], ["As", "4c", 0.3975, 0.25, 0.8238], ["O", "4c", 0.0213, 0.25, 0.4843], ["O", "4c", 0.2154, 0.25, 0.8995], ["O", "8d", 0.0703, 0.5679, 0.1639], ["F", "4c", 0.2923, 0.25, 0.2984]], "relaxed_in": "r²SCAN", "starting_structure": "a measured one from the Crystallography Open Database"}, "values": {"mean_charges_e": {"Ce": 2.59, "As": 2.88, "O": -1.19, "F": -0.72}, "mean_basin_volumes_Å3": {"Ce": 15.1, "As": 7.9, "O": 16.0, "F": 15.5}}, "ground_state": {"method": "r²SCAN", "program": "our DFT code", "energy_above_hull_meV_per_atom": 0, "magnetic_order": "none"}, "run_times": {"this_property": ["Our DFT code, r²SCAN single point with Bader charges (28 atoms, 96 k-points): 37 s on 16 vCPUs (AMD EPYC)."]}}